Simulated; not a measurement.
{"step": "SiFI2* → SiI2* + F*", "face": "hexagonal MoSi₂(10-11)", "about": "Part of a network of reactions for the thermal atomic layer deposition of MoSi2 on itself. The slab was cut from the crystal at rev-vdW-DF2's lattice (a = 4.612, c = 6.600 Å), and is 6.8 Å thick, with its lowest 45% of atoms held and Si outermost. In rev-vdW-DF2 it had the lowest surface energy, by only 0.7%, of 24 endings of 6 low-index faces that aren't polar, each in its smallest cell, at chemical potentials midway between those of the film's equilibria with its two neighbouring solids. In rev-vdW-DF2's tests of this slab with Cl, CO and an adatom, a finer k-mesh than the energies' moved an energy of adsorption by up to 0.02 eV (1.5%), a wider cell (where the site was the same) by 0.02 eV (1.3%), and more held layers by 0.03 eV (2.0%), where the percentages are of those energies' mean size. The solid MoSi2 of a cycle's reactions is the usual form, against which this one's static energy is +0.028 eV an atom in rev-vdW-DF2. The film is taken to be this form of the crystal, though it may grow in another, or be amorphous.", "method": "Plane-wave PAW DFT in our DFT code. rev-vdW-DF2 made the structures and vibrations, from starts that learned potentials proposed, and r²SCAN+rVV10, optB88-vdW and RPBE are single points on those structures. optB88-vdW is close kin to rev-vdW-DF2, so their agreement shows little, and RPBE has no dispersion, so it binds large fragments too weakly. A star marks what is adsorbed. Each fragment is alone in its cell on a clean face, where a film that grows is crowded and rough. Energies are electronic, with no zero-point energy unless they say so. The slab is Mo18Si42, with its lowest 27 atoms held, in a cell of 1.07 nm² by 22.5 Å, with a dipole correction. Its k-mesh is 2×2 shifted for structures and 3×3 for energies, which are extrapolated from a Gaussian smearing of 0.2 eV. Each energy had a search for lower electronic states. rev-vdW-DF2's also tested for a magnet, and the other methods have spin only where it found one. Wavenumbers are with the slab held still, so by the reduced mass the stretch of a bond to one of its atoms is too low, by up to about half where that atom is much the lighter. Reactants and products are each at their lowest found, and apart, from runs that aren't among those timed here. Atoms count as bonded within 1.22 times the sum of their covalent radii plus 0.1 Å, and hollows of different stacking aren't told apart.", "search": "The learned potential PET-MAD began 18 scans and 40 guesses with the bonds half made, and refined the lowest, which it also tried at 24 other places. Another learned potential climbed from 32 copies of the lowest tops. DFT tried 2 of the lowest paths, and a lower one may exist. Moves between sites and conformers are taken to be faster than the step. One calculator jumped between all these structures, which is the likely cause of any warning on its trajectory's energy.", "known_errors": ["Against 15 barriers of small molecules on Ru, Rh, Ir and NiAl, derived from measurements (three are those of functionals that match molecular beams, one of them RPBE), the mean absolute error was 0.41 eV (46% of the mean size) in rev-vdW-DF2, 0.50 (55%) in r²SCAN+rVV10, 0.35 (39%) in optB88-vdW and 0.16 (18%) in RPBE. On average rev-vdW-DF2 put the 7 from the gas 0.56 eV (77%) too low, the 5 splittings on the surface 0.29 eV (31%) too low and the 3 recombinations 0.28 eV (22%) too high. In rev-vdW-DF2, 29 differences between them of over 0.2 eV (0.87 on average) were 58% off, and 86% had the right sign. So rev-vdW-DF2 missed our pass mark (0.2 eV and 25%, with differences under 50% off and 85% right in sign). RPBE met it. Trends between faces are barely tested. No measured case had a halogen, a precursor or a large ligand, or was on Mo or a silicide.", "A random 162 steps were searched again on PET-MAD alone, about three times as hard and from another seed. In rev-vdW-DF2 its top was over 0.1 eV lower (about 14% of a typical barrier) in 24, and that much higher in 11. Only 10 of the lower ones were converged saddles that lead to the products, and those were at most 0.5 eV lower.", "As a test of the program alone, VASP made r²SCAN+rVV10 single points on the same structures for 1099 steps of smaller fragments without spin. Its barriers differed from our DFT code's by a mean 0.004 eV (0.6% of their mean size), and by at most 0.03."], "outcome": "The top is a saddle that was converged on DFT's forces, with a negative curvature along its mode. DFT relaxations from its two sides gave the structures before and after it. Those could stop at 0.05 eV/Å, so either may be a shelf and no true minimum.", "top_above_the_reactants_eV": {"rev-vdW-DF2": 0.68, "r²SCAN+rVV10": 0.77, "optB88-vdW": 0.69, "RPBE": 0.77, "range": "0.09 eV, 12% of their mean size (0.09 eV without RPBE)"}, "rates": {"about": "By transition-state theory, at kT/h over the highest in free energy of the top and the two sides, with no tunnelling, diffusion or count of equivalent paths. Where two fragments meet, a constant is per site, and is to be multiplied by both coverages. The adsorbate's atoms vibrate harmonically on a rigid slab, with imaginary modes and those under 50 cm⁻¹ raised to that, which understates the entropy of what is loosely bound.", "°C": [200, 300, 400], "forward": {"rev-vdW-DF2_zero_point_change_to_the_top_eV": -0.02, "rev-vdW-DF2_prefactor_over_the_top_at_300_°C_per_s": "1.7e+12", "log10_rate_constant_per_s": {"rev-vdW-DF2": [5.2, 6.5, 7.3], "r²SCAN+rVV10": [4.3, 5.7, 6.7], "optB88-vdW": [5.1, 6.4, 7.3], "RPBE": [4.2, 5.6, 6.6], "range": [1.0, 0.9, 0.7], "range_without_RPBE": [0.9, 0.8, 0.6]}}, "backward": {"rev-vdW-DF2_zero_point_change_to_the_top_eV": -0.02, "rev-vdW-DF2_prefactor_over_the_top_at_300_°C_per_s": "3.5e+12", "log10_rate_constant_per_s": {"rev-vdW-DF2": [2.7, 4.5, 5.7], "r²SCAN+rVV10": [1.2, 3.2, 4.6], "optB88-vdW": [2.3, 4.1, 5.4], "RPBE": [2.0, 3.9, 5.2], "range": [1.5, 1.3, 1.1], "range_without_RPBE": [1.5, 1.3, 1.1]}}}, "in_rev-vdW-DF2": {"apart": {"SiFI2*": "Si to 1 Mo and 1 Si; I to 1 Si", "F*": "F to 1 Si", "SiI2*": "I to 1 Si; Si to 1 Mo and 1 Si"}, "along_the_path": {"before": {"eV_against_the_top_on_the_structures_mesh": -0.33, "parting_F1–Si2_Å": 1.63, "bonded": "Si to 1 Mo and 2 Si; I to 1 Si"}, "top": {"eV_against_the_top_on_the_structures_mesh": 0.0, "parting_F1–Si2_Å": 2.07, "bonded": "F to 1 Si; Si to 1 Mo and 2 Si"}, "after": {"eV_against_the_top_on_the_structures_mesh": -0.21, "parting_F1–Si2_Å": 3.21, "bonded": "F to 1 Si; Si to 1 Mo and 3 Si; I to 1 Si"}}, "at_the_top": {"bonds_to_the_slab_Å": {"F1–Si(s)": [1.77], "Si2–Mo(s)": [2.52], "Si2–Si(s)": [2.6, 2.87]}, "own_bonds_Å": {"F1–Si2": 2.07, "Si2–I3": 2.53, "Si2–I4": 2.52}, "bader_charge_e": -0.7, "bader_charges_e": {"F1": -0.91, "Si2": 0.95, "I3": -0.37, "I4": -0.38}, "work_function_eV": {"clean": 5.07, "with_it": 5.12}, "d_band_centre_of_the_bonded_atoms_when_clean_eV": -0.28, "largest_move_of_a_slab_atom_Å": 0.28, "wavenumbers_cm-1": "73i 26 34 52 66 71 107 182 210 311 353 434", "structure_Å": "F1 0.00 0.00 1.20; Si2 1.92 0.76 1.02; I3 2.58 -1.00 2.72; I4 1.70 2.75 2.55; Si(s) -0.22 -0.37 -0.51; Mo(s) 2.02 0.86 -1.50; Si(s) 4.34 0.76 0.07"}}, "notes_on_the_results": {"doubts": ["SiI2* moves an atom of the slab by 0.87 Å, so it doesn't simply lie on the face as that was cut."]}, "run_times": ["a search for a fragment's poses with the learned potential PET-MAD (64 atoms): 275 s on 16 vCPUs (AMD EPYC).", "a search for a step's saddles with the learned potential PET-MAD (64 atoms): 413 s on 16 vCPUs (Intel Xeon).", "rev-vdW-DF2 search for a saddle and its ends in our DFT code, with the learned potential PET-MAD choosing the steps, 2 runs (64 atoms): 154 to 457 s each on 16 vCPUs (AMD EPYC, Intel Xeon).", "rev-vdW-DF2 relaxation of a slab in our DFT code (60 atoms): 35 s on 16 vCPUs (Intel Xeon).", "rev-vdW-DF2 single point on a slab in our DFT code, with a search for lower electronic states, 3 runs (60 to 64 atoms): 17 to 202 s each on 16 vCPUs (AMD EPYC).", "r²SCAN+rVV10 single point on a slab in our DFT code, with a search for lower electronic states, 2 runs (60 to 64 atoms): 61 to 100 s each on 16 vCPUs (AMD EPYC).", "optB88-vdW single point on a slab in our DFT code, with a search for lower electronic states, 2 runs (60 to 64 atoms): 21 to 101 s each on 16 vCPUs (AMD EPYC, Intel Xeon).", "RPBE single point on a slab in our DFT code, with a search for lower electronic states, 2 runs (60 to 64 atoms): 22 to 34 s each on 16 vCPUs (AMD EPYC, Intel Xeon).", "searches for saddles and their ends with a learned potential, and not DFT (64 atoms): 23 s on one shared H100.", "rev-vdW-DF2 force constants of an adsorbate by finite differences in our DFT code (64 atoms): 237 s on 16 vCPUs (Intel Xeon)."]}